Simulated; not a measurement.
{"formula": "SrPd3In2", "space_group": "P6_3/mmc", "property": "plasma frequency and Fermi velocity", "method": {"name": "r²SCAN", "program": "The DFT code and BoltzTraP2 26.3.1", "known_error": "In our tests on 28 metals, its plasma frequencies missed the measured ones by 13% in the median and were mostly too high, most of all in the magnets Fe and FeSn, at 1.7 and 2.6 times the measured."}, "notes": ["BoltzTraP2 interpolated the bands from 2900 irreducible k-points. The sums over the Fermi surface are at 300 K, without spin–orbit coupling. The plasma frequency is Drude's, unscreened. All electrons are taken to have one mean free path λ, which isn't calculated. Correlations that make electrons heavier are left out."], "caution": "The crystal's structure or ground state is in some doubt; see the notes after the results.", "values": {"plasma_frequency_eV": 5.54, "rms_fermi_velocity_1e5_m_per_s": 7.77, "resistivity_times_mean_free_path_1e-16_ohm_m2": 13.1, "lowest_plasma_frequency_eV": 4.44, "highest_plasma_frequency_eV": 6.02, "resistivity_times_mean_free_path_along_best_axis_1e-16_ohm_m2": 11.0, "resistivity_times_mean_free_path_along_worst_axis_1e-16_ohm_m2": 21.3}, "structure": {"cell": {"a": 4.595, "c": 13.92}, "sites": [["Sr", "2b", 0, 0, 0.25], ["Pd", "2a", 0, 0, 0], ["Pd", "4f", "1/3", "2/3", 0.1151], ["In", "4f", "1/3", "2/3", 0.5799]], "relaxed_in": "r²SCAN", "starting_structure": "a calculated one from the Alexandria database"}, "ground_state": {"method": "r²SCAN", "program": "dft", "energy_above_hull_meV_per_atom": 64, "magnetic_order": "none"}, "notes_on_the_results": {"notes": ["The plasma frequency is 6.02 eV in the ab plane and 4.44 along c, with a root mean square of 5.54. On their own k-mesh, these sums have 0.41 states per eV and atom at the Fermi level.", "The resistivity times λ is 11.0 × 10⁻¹⁶ Ω m² in the ab plane and 21.3 along c, with a harmonic mean of 13.1.", "The remaining notes are on the crystal's structure and ground state.", "The crystal lies 64 meV per atom above another structure of this formula, one from our own calculations in space group P6mm."]}, "run_times": {"this_property": ["r²SCAN single point with band energies (12 atoms, 243 k-points, bands at 42 k-points): 31 s on 4 vCPUs (Intel Xeon).", "r²SCAN single point with band energies, 13 runs (12 atoms, 243 k-points): from 16 s (bands at 176 k-points) to 45 s (bands at 966 k-points) on 16 vCPUs (Intel Xeon), summing to 5.8 min.", "BoltzTraP2, band interpolation and Boltzmann transport, 6 runs (12 atoms, 8 bands): from 11 s (42 irreducible k-points) to 93 s (2,900 irreducible k-points) on 4 vCPUs (AMD EPYC), summing to 2.6 min.", "Together these used 1.7 vCPU-hours."]}}